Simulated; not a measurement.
{"formula": "Bi4Ru2O11", "space_group": "P-1", "property": "lattice thermal conductivity", "of": {"temperature_K": 600}, "method": {"name": "the phonons' Boltzmann equation with three-phonon, four-phonon and isotope scattering but none by spins, and wave-like tunnelling between branches, on forces from r²SCAN", "program": "The DFT code, phono3py 4.13 and FourPhonon 1.3, with our own scripts for the force constants", "known_error": "In our tests near 300 K, some in PBEsol, crystals that were too anharmonic for this method or had imaginary modes came out at 0.3 to 4 times the measured value."}, "notes": ["The crystal is taken as perfectly ordered, and any mixing of its elements on one kind of site, as in a solid solution, would usually lower the conductivity, and greatly if their masses differ widely.", "The forces are those of the antiferromagnetic state that was calculated, at 0 K. Heat that the spins carry is left out, and so is their scattering of phonons. That scattering would lower the lattice's part, above all where the spins are disordered. In our test at 300 K, MnF₂, MnO and MnTe, and NiO and Fe₂O₃ with a U, came out at 0.7 to 1.4 times their measured conductivities, but Cr₂O₃ at 3.4 times.", "An element's sites are numbered in the order in which the structure lists them.", "Wavevectors q are in the reciprocal axes of the conventional cell.", "The vibrations are calculated without spin–orbit coupling, which can shift them with such heavy atoms.", "The remaining notes are on the crystal's structure and ground state.", "The magnetic orders were compared without spin–orbit coupling, which is strong on Ru, and can change which is lowest.", "r²SCAN can choose the wrong magnetic order, or give one to a crystal that really has none."], "caution": "Some of these results are doubtful; see the notes after them.", "values": {"conductivity_W_per_m_K": null}, "structure": {"cell": {"a": 6.494, "b": 7.497, "c": 9.854, "alpha": 79.18, "beta": 88.64, "gamma": 89.96}, "sites": [["Bi", "2i", 0.0232, 0.0493, 0.3218], ["Bi", "2i", 0.1026, 0.5476, 0.3318], ["Bi", "2i", 0.2558, 0.3739, 0.0183], ["Bi", "2i", 0.253, 0.8753, 0.0216], ["Ru", "2i", 0.431, 0.2041, 0.6857], ["Ru", "2i", 0.4347, 0.7032, 0.6885], ["O", "2i", 0.0371, 0.0882, 0.1052], ["O", "2i", 0.0831, 0.6142, 0.1139], ["O", "2i", 0.1404, 0.2465, 0.6502], ["O", "2i", 0.1391, 0.668, 0.6744], ["O", "2i", 0.2725, 0.2744, 0.268], ["O", "2i", 0.2764, 0.8449, 0.2659], ["O", "2i", 0.3481, 0.946, 0.7167], ["O", "2i", 0.3865, 0.1825, 0.8858], ["O", "2i", 0.4093, 0.6328, 0.896], ["O", "2i", 0.5044, 0.5428, 0.3267], ["O", "2i", 0.492, 0.7866, 0.5011]], "relaxed_in": "r²SCAN", "starting_structure": "a guess, made by putting other elements into another crystal's structure, and relaxing or resizing it with learned potentials"}, "ground_state": {"method": "r²SCAN", "program": "dft", "energy_above_hull_meV_per_atom": 2, "magnetic_order": "antiferromagnetic"}, "notes_on_the_results": {"notes": ["The conductivity isn't settled, since at 600 K the calculated widths of its phonons are on average 9.5% of their frequencies, and we trust this perturbation theory only up to 8%. The fitted force constants give no imaginary phonon.", "The solution itself came to 1.35 W/(m K), as a mean over directions. That and the figures below may be far off, and count as no values. In our tests, crystals that were too anharmonic mostly came out at 0.4 to 0.9 times their measured conductivities, but CuI at 4 times. The force constants were fitted to the forces in 70 randomly displaced supercells, with Born charges found by perturbation theory with PBEsol+U, on the crystal as relaxed in that, with a U of 3.5 eV on Ru.", "By direction, the solution came to 1.30 W/(m K) along a, 1.59 along b and 1.19 along c, and its principal values are 1.10, 1.36 and 1.59. The lowest lies 30° from the normal to a and b.", "The heat capacity is 2.82 MJ/(m³ K). In displacements as large as classical thermal motion's, the cubic forces are 21% of the harmonic ones. The strongest bonds set that figure, which says little of a loosely held atom. Over all the modes, most of which carry little heat, the phonons' widths are on average 9.5% of their frequencies. Four-phonon collisions make 20% of the scattering of those that carry the heat.", "Half of the heat is carried by phonons below 34 cm⁻¹, and nine tenths below 327, in a spectrum that reaches 769. Half is carried by free paths of over 8.3 nm, in modes that hold 0.45% of the heat capacity. Half is carried by phonons that are faster than 2.0 km/s, and half by those that live longer than 4.0 ps. These medians follow whichever modes still carry the heat, so more scattering can raise them.", "By frequency, in steps of 100 cm⁻¹ from zero, the shares of the heat are 75, 9, 5, 3, 2 and 3%, with 3% above 600. By branch, counted from the lowest at each wavevector, the first 6 carry 29, 24, 10, 2, 1 and 1%, and the other 96 together 33%.", "These are the 8 modes with the largest shares of the heat on this mesh of 175 wavevectors, each with its number of equivalent wavevectors, its frequency, speed and lifetime, and their joint share: branch 1 at q = (0, 1/5, 0), ×2, 19 cm⁻¹, 2.3 km/s, 17 ps, 3.6%; branch 3 at q = (1/7, 0, 0), ×2, 34 cm⁻¹, 4.3 km/s, 5.7 ps, 3.5%; branch 1 at q = (1/7, 0, 0), ×2, 14 cm⁻¹, 2.2 km/s, 22 ps, 3.4%; branch 2 at q = (1/7, 0, 0), ×2, 22 cm⁻¹, 2.7 km/s, 13 ps, 3.1%; branch 2 at q = (0, 0, 1/5), ×2, 13 cm⁻¹, 1.8 km/s, 28 ps, 2.8%; branch 2 at q = (0, 1/5, 0), ×2, 26 cm⁻¹, 2.6 km/s, 9.3 ps, 2.6%; branch 1 at q = (0, 0, 1/5), ×2, 11 cm⁻¹, 1.7 km/s, 26 ps, 2.3%; branch 3 at q = (0, 0, 1/5), ×2, 31 cm⁻¹, 3.8 km/s, 4.5 ps, 2.0%. The modes nearest Γ also stand for the longer waves that the mesh misses, so their shares, and those of the lowest frequencies, depend on the mesh. The four-phonon rates are sampled at random, so the lifetime and share of a mode that is scattered mostly that way can be far off.", "It would be 10% higher without four-phonon scattering, the same with one isotope of each element, and the same by relaxation times. Tunnelling between modes gives 61% of it, or 0.82 W/(m K), which is left out of the shares of the heat above. Our own correction for the longest sound waves, which phono3py's mesh samples poorly, gives 7% of the conductivity. In grains of 100 nm, whose walls scatter every phonon, it is 1.28 W/(m K), or 95% as much. That includes 0.82 W/(m K) of tunnelling, which was calculated again with the walls' scattering added to the modes' widths. Of the heat in those grains, tunnelling aside, half is carried below 42 cm⁻¹ and nine tenths below 363, and the lowest three branches carry 58%. With tunnelling, the conductivity within such a grain is 1.21 W/(m K) along a, 1.52 along b and 1.14 along c. Tunnelling isn't calculated again for the mean values without four-phonon scattering and with one isotope of each element, but is held at 0.82 W/(m K).", "By the fitted force constants, the lowest optical mode at Γ is 45 cm⁻¹, with 92% of its kinetic energy on Bi (49% on Bi1 and 24% on Bi4); and the lowest mode of the waves that double the cell, at q = (0, 0, 1/2), is 20 cm⁻¹, with 77% of its kinetic energy on Bi (25% on Bi1 and 19% on Bi3), 11% on Ru and 11% on O. Under 40 cm⁻¹ the fit can be off by tens of cm⁻¹, and can hide a weak instability. A mode can be low because its atoms are heavy, so these shares needn't show which atom is held most loosely.", "At 600 K its phonons are strongly damped. Heat then also shifts their frequencies, which is left out, and can change the value by a third or more.", "A separate calculation of its harmonic spectrum, by frozen waves, found no imaginary mode at its own wavevectors.", "The remaining notes are on the crystal's structure and ground state.", "The ground state's band edges weren't searched for again with spin–orbit coupling, so its gap with that may be too wide.", "Without a U, the gap in r²SCAN of a compound with moments on an open d shell can be several times too narrow."]}, "run_times": {"this_property": ["Drawing of randomly displaced supercells: 18 s on 4 vCPUs (AMD EPYC).", "r²SCAN single point, 30 runs (spin-polarised): from 8.8 min (340 atoms, 2×2×2 k-mesh) to 38 min (340 atoms, 18 k-points) on 32 vCPUs (Intel Xeon), summing to 8.3 h.", "r²SCAN single point, 44 runs (spin-polarised): from 2.5 min (204 atoms, 2×2×2 k-mesh) to 29 min (340 atoms, 6 k-points) on 16 vCPUs, summing to 7.5 h.", "PBEsol+U single point, 8 runs (68 atoms, spin-polarised): from 18 s (12 k-points) to 90 s (64 k-points) on 16 vCPUs, summing to 5.0 min.", "PBEsol+U search for the lowest filling of the orbitals (68 atoms, 4 k-points, spin-polarised, light settings): 62 s on 16 vCPUs (AMD EPYC).", "PBEsol+U relaxation (68 atoms, 24 k-points, spin-polarised, 7 steps): 2.0 min on 16 vCPUs (Intel Xeon).", "PBEsol+U single point with band energies, 3 runs (68 atoms, 48 k-points, spin-polarised): from 2.9 min (bands at 15 k-points) to 3.0 min (bands at 116 k-points) on 16 vCPUs, summing to 8.7 min.", "PBEsol+U DFPT permittivity and Born charges with their ground state (68 atoms, 48 k-points, further k-points of its own for the field's response, spin-polarised): 48 min on 16 vCPUs (Intel Xeon).", "phono3py and FourPhonon, phonon Boltzmann transport with three-phonon scattering and randomly sampled four-phonon processes, after a fit of force constants to given forces (34 atoms, 175 three-phonon q-points): 49 min on 32 vCPUs (AMD EPYC).", "Together these used 429 vCPU-hours."]}}